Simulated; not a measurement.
{"formula": "MnNi14Ir", "space_group": "Amm2", "property": "orbital make-up of the electronic states", "method": {"name": "r²SCAN, with Löwdin's projections of the states", "program": "our DFT code", "known_error": "In our tests on 61 crystals, our DFT code and VASP agreed within 0.05 eV on a centre and 1 point on a share nine times in ten, but another choice of orbitals often changes a share by 10 to 60% of itself, and typically moves a centre by 0.1 eV, or by 0.3 for an early metal's d and 0.7 for a metal's p."}, "notes": ["Our DFT code projects the states on free atoms' orbitals, made orthogonal by Löwdin's method, and our own script averages over energy, so counts and shares are approximate.", "A shell's centre is the mean energy of the middle 80% of its filled states, over all its element's atoms, and its marks are the means around their 10% and 90% points. Its count includes its share of the bonds, so a formally empty shell has one too.", "Energies are from the Fermi level, and states are counted down to −12 eV. A shell may have gaps between its marks, so its centre is a mean and needn't be a level. Weight in a distant band can pull a mark far out, and the centre too.", "Densities of states are of both spins, and are converged to about 5%, except beside narrow peaks and in dips. Those at the Fermi level are averaged over about 0.1 eV, so beside a steep edge they take in its tail.", "The rest of the states lies in shells that aren't named, such as most elements' outer s, or in no orbital, as between the atoms. Most metals' empty p shells aren't projected on, so their neighbours' counts and shares take in part of that weight.", "These states are calculated without spin–orbit coupling, which would split Ir 5d.", "The remaining notes are on the crystal's structure and ground state.", "r²SCAN can give a metal moments that are too large, or that the real one lacks, and can choose the wrong order."], "structure": {"cell": {"a": 8.157, "b": 4.998, "c": 8.642}, "sites": [["Mn", "2a", 0, 0, 0], ["Ni", "2b", 0.5, 0, 0.1664], ["Ni", "2b", 0.5, 0, 0.6658], ["Ni", "4c", 0.2527, 0, 0.3317], ["Ni", "4c", 0.2539, 0, 0.8331], ["Ni", "4d", 0, 0.2499, 0.7488], ["Ni", "4e", 0.5, 0.2517, 0.9148], ["Ni", "8f", 0.2557, 0.2484, 0.0835], ["Ir", "2a", 0, 0, 0.4982]], "relaxed_in": "r²SCAN", "starting_structure": "a calculated one from the Alexandria database"}, "values": {"filled_shells": {"Mn 3d": {"electrons_per_atom": 5.7, "centre_eV": -2.78, "lower_mark_eV": -5.2, "upper_mark_eV": -0.8}, "Ni 3d": {"electrons_per_atom": 8.8, "centre_eV": -2.29, "lower_mark_eV": -4.3, "upper_mark_eV": -0.7}, "Ir 5d": {"electrons_per_atom": 8.1, "centre_eV": -3.66, "lower_mark_eV": -5.7, "upper_mark_eV": -0.7}}, "states_at_the_fermi_level_per_eV_per_atom": 1.07, "mean_states_per_eV_per_atom_in_ranges_from_the_fermi_level": {"−1.5 to 0 eV": 1.8, "−0.3 to 0 eV": 1.08, "0 to 0.3 eV": 0.97, "0 to 1.5 eV": 0.66}, "shares_at_the_fermi_level_percent": {"Ni 3d": 85, "Ir 5d": 5, "Mn 3d": 2, "the rest": 8}, "states_at_the_fermi_level_per_eV_per_atom_of_its_element": {"Mn 3d": 0.37, "Ni 3d": 1.04, "Ir 5d": 0.81}}, "ground_state": {"method": "r²SCAN", "program": "our DFT code", "energy_above_hull_meV_per_atom": 40, "magnetic_order": "ferromagnetic"}, "notes_on_the_results": {"notes": ["Within 1.5 eV of the Fermi level the density of states, per eV and atom and averaged over about 0.1 eV, is highest (2.84) at −1.20 eV. Within 1.5 eV of the Fermi level it is lowest (0.29) at +1.45 eV."]}, "run_times": {"this_property": ["Our DFT code, r²SCAN single point with density of states (16 atoms, 320 k-points, 1,800-point k-mesh for the density of states, spin-polarised): 8.0 min on 16 vCPUs (Intel Xeon)."]}}